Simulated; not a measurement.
{"formula": "CeHf3O8", "space_group": "P-1", "property": "point defect", "of": {"defect": "Hf vacancy", "site": ["Hf", "2i", 0.2333, 0.7095, 0.9865]}, "method": {"name": "r²SCAN supercell at one k-point, searched from several starting structures in PBEsol, corrected for its size, and set against HSE06's band edges", "program": "VASP 6.6.1, with our DFT code for the band edges and the permittivity, and pydefect 0.10.1 for the correction", "known_error": "This sort of defect wasn't checked systematically, but donors' levels deeper than 0.1 eV were 0.4 eV from measured ones on average, and anion vacancies' 0.6 eV; formation energies were 0.5 eV off for Schottky and Frenkel pairs, nearly all in halides, and a like calculation of neutral oxygen vacancies was 0.8 eV off."}, "notes": ["The remaining notes are on the crystal's structure and ground state.", "The gap in r²SCAN is typically 20 to 30% too narrow, by our tests."], "caution": "Some of these results are doubtful; see the notes after them.", "values": {"host_band_gap_eV": 3.92, "stable_charges": [2, 1, 0, -1, -4], "further_charges_may_be_stable": true, "transition_levels": [{"charges": "+2/+1", "above_valence_band_eV": 0.47, "below_conduction_band_eV": 3.45}, {"charges": "+1/0", "above_valence_band_eV": 1.42, "below_conduction_band_eV": 2.5}, {"charges": "0/-1", "above_valence_band_eV": 1.67, "below_conduction_band_eV": 2.25}, {"charges": "-1/-4", "above_valence_band_eV": 1.77, "below_conduction_band_eV": 2.15}], "formation_energy_with_fermi_level_at_valence_band_top_eV": {"+2": 4.05, "+1": 4.51, "0": 5.94, "-1": 7.6, "-2": 9.39, "-4": 12.9}, "formation_energy_with_fermi_level_in_mid_gap_eV": 5.06, "growth_for_these_energies": {"favours_the_defect": "most", "chemical_potentials_from_elements_at_0_K_eV": {"Hf": -9.21}, "in_equilibrium_with": ["the phases into which the crystal would decompose, in its place", "O₂ gas at 1000 K and 1 bar", "solid HfO₂ from the Materials Project"]}, "opposite_growth": {"chemical_potentials_from_elements_at_0_K_eV": {"Hf": -5.14}, "in_equilibrium_with": ["the phases into which the crystal would decompose, in its place", "solid CeO₂ from the Materials Project", "solid HfO₂ from the Materials Project", "solid Ce₂Hf₂O₇ (structure by analogy)"], "adds_to_formation_energy_eV": 4.06}, "unpaired_electrons": {"+2": 0, "+1": 1, "0": 0, "-1": 1, "-4": 0}, "capture_of_a_carrier": {"charge_before": -1, "captures": "electron", "zero_phonon_line_eV": 2.14, "relaxation_energy_eV": 1.37, "mean_phonon_energy_meV": null, "huang_rhys_factor": null, "classical_barrier_to_nonradiative_capture_eV": null, "emission_peak_if_radiative_eV": 0.76, "emission_width_at_300_K_eV": 0.73}}, "structure": {"cell": {"a": 5.239, "b": 5.429, "c": 10.404, "alpha": 89.47, "beta": 88.98, "gamma": 82.34}, "sites": [["Ce", "2i", 0.2369, 0.2131, 0.2633], ["Hf", "2i", 0.2225, 0.7101, 0.4822], ["Hf", "2i", 0.2289, 0.2222, 0.7698], ["Hf", "2i", 0.2333, 0.7095, 0.9865], ["O", "2i", 0.0119, 0.4838, 0.1216], ["O", "2i", 0.0455, 0.9601, 0.1212], ["O", "2i", 0.0505, 0.465, 0.6238], ["O", "2i", 0.065, 0.9808, 0.6203], ["O", "2i", 0.4281, 0.9067, 0.8629], ["O", "2i", 0.4434, 0.8539, 0.3464], ["O", "2i", 0.4483, 0.3687, 0.4094], ["O", "2i", 0.4683, 0.3985, 0.8906]], "relaxed_in": "r²SCAN", "starting_structure": "an ordered model of a disordered alloy, made by putting other elements into a structure from the Materials Project or the Crystallography Open Database and relaxing it with the learned potential PET-OMat"}, "ground_state": {"method": "r²SCAN", "program": "our DFT code", "energy_above_hull_meV_per_atom": 62, "magnetic_order": "none"}, "notes_on_the_results": {"notes": ["Charges from +2 to −4 were calculated, in a supercell of 96 atoms whose images lie 10.9 Å apart. There, at one mean-value k-point, away from Γ, VASP relaxed 72 defect structures with PBEsol, and then, with r²SCAN, the best at each charge that the defect held. A relaxation stops, often at its first step in the second functional, once it is predicted to gain under 4 meV more in the first or 8 meV in the second, and that gain is counted. One that runs out of steps may have up to 50 meV left. The size correction (after Kumagai and Oba) uses a static permittivity of 20 to 31 by axis. Of three sites it is on the one that is lowest at a charge of −4, by 0.13 and 0.35 eV in PBEsol. Its other charges were started only there, and on another site its levels may differ.", "Aligned by the mean electrostatic potential, HSE06's valence-band top lies 0.66 eV below r²SCAN's, and its conduction-band bottom 0.93 eV above r²SCAN's, whose gap is 2.34 eV with the supercell's settings. These values leave out spin–orbit coupling, which narrows the ground state's gap by 0.09 eV. Unless it is said below, a deep level stays put while those edges move, so its depth changes by that edge's shift.", "The level (−1/−4) takes more than one electron at once (negative U), and there the charge −2 lies 0.02 eV higher and −3 lies 0.20 eV higher with its hole self-trapped (and its self-interaction taken out).", "At a charge of −4, its 7 nearest O (at first 2.01 to 2.43 Å away) move by 0.1 to 0.5 Å outwards. At a charge of −1, with one unpaired electron and 87% of the atoms' spin on two O, one O atom nearby moves 1.4 Å, and then has 1 O at 1.35 Å. At a charge of 0, one O atom nearby moves 1.9 Å, into the empty site, and then has 2 O at 1.43 to 1.48 Å. At a charge of +1, with one unpaired electron and 87% of the atoms' spin on three O, one O atom nearby moves 2.0 Å, into the empty site, and then has 2 O at 1.36 Å, while one other O atom moves 1.0 Å towards the site. At a charge of +2, one O atom nearby moves 1.8 Å, and then has 2 O at 1.45 Å, while one other O atom moves 1.5 Å, and 5 atoms have between them formed 3 O–O bonds of 1.44 Å.", "At a charge of −2 it or the atoms near it can rearrange, but the best such structure that was found misses being stable by 0.02 eV where it comes nearest: one O atom nearby moves 1.4 Å, and then has 1 O at 1.46 Å, while one other O atom moves 0.8 Å away from the site.", "These energies put the crystal 62 meV per atom above its competing phases of other formulas, so it is taken as level with them, which narrows the chemical potentials' range or fixes them.", "At a charge of −1 the defect can capture an electron from the conduction-band bottom, which frees 2.14 eV. The atoms then rearrange, by 14.3 amu^½ Å in mass-weighted distance, and give 1.37 eV to phonons, so the emission peaks at 0.76 eV. Of that relaxation, 0.26 eV is the correction for the cell's size, mostly for the ions' polarisation beyond it. The motion and its forces are only those within the cell. An atom moves by 1.5 Å or more, so that distance is too long if a like site lies nearer. By the forces that set off that motion, the phonons' mean energy is 57 meV, and so the Huang–Rhys factor is 24. That makes the band 0.66 eV wide at half its height in the cold, and 0.73 eV at 300 K. The two states' parabolas cross 0.11 eV up, which is the classical barrier to capture without light. Any error in HSE06's gap passes into these energies. This capture is at the level (−1/−2), 1.78 eV above the valence-band top and 2.14 eV below the conduction-band bottom. That isn't among the levels above, since the state at a charge of −2 misses being stable by 0.02 eV where it comes nearest. In that state, one O atom nearby moves 1.4 Å, and then has 1 O at 1.46 Å, while one other O atom moves 0.8 Å away from the site. One pair of parabolas doesn't describe so long a move, so the phonons' energy, the Huang–Rhys factor and the barrier can't be trusted. The electron is taken from its band's edge, though by this method it first traps itself in this crystal, by 0.67 eV, which would lower the zero-phonon line by as much. In our tests in GaN, this method's emission peaks were 0.15 to 0.9 eV too low.", "At a charge of −2 at least one starting structure didn't settle, or rearranged the whole cell, and is left out. At a charge of −2 or above, the vacancy's holes can bond the anions around it in many ways. So further starting structures brought those anions together, or moved one towards the empty site. The most promising new structures, if any, were also relaxed in r²SCAN, and count where it finds them clearly lower. A still lower one isn't ruled out. Much of the conduction-band bottom lies on Ce, whose 4f levels r²SCAN misplaces, so the defect's levels are less sure than usual.", "With the Fermi level at the valence-band top, Ce on Hf's site and a distant vacancy of Ce together cost 2.7 eV less, so there this vacancy may turn into such a pair. A separate search, for the crystal's neutral vacancies, which our DFT code relaxed from a learned potential's guesses, found this defect lower, with a formation energy at the valence-band top of 5.18 eV at a charge of 0, though perhaps on another site. So a stable charge or a level may be missing or wrong here.", "With the Fermi level at the valence-band top, the formation energy is 11.33 eV at a charge of −3. By these runs that charge is never stable.", "O₂ is taken as no richer than at 1000 K and 1 bar, and all else is at 0 K. With the Fermi level less than 0.70 eV below the conduction-band bottom its energy is below zero, so it would form until it had pushed the Fermi level back. No growth is in equilibrium with so unstable a crystal. Its own atoms' chemical potentials are on average 0.06 eV higher than those that are used, and one element's may be many times that, which would shift the formation energies, but not the levels.", "The size correction reaches 1.8 eV, so the energy at a charge of −4 is less sure. The level (+2/+1) lies inside r²SCAN's own valence band, and would leave the gap if it moved with that edge to HSE06's. By this method, the last hole at a charge of +2 is bound hardly more deeply, if at all, than one that traps itself in the perfect crystal, which gains 0.51 eV with its self-interaction avoided. So it may belong or pass to the host, and that charge may not be stable. Only the nearest neighbours are listed, so longer bonds may be left out. HSE06 often makes so wide a gap too narrow, by a few tenths of an eV or, in the widest, by over 2 eV, so levels may lie further from one edge or both than is given, and one just inside the true gap may be missed. The edges' error also passes into the formation energies of charged states, and of those with a shallow or localised carrier."]}, "run_times": {"this_property": ["Our DFT code, r²SCAN single point (24 atoms, 40 k-points): 22 s on 4 vCPUs (AMD EPYC 9R45).", "Our DFT code, HSE06 single point with band energies (24 atoms, 50 k-points, bands at 3 k-points): 9.1 min on 16 vCPUs (AMD EPYC).", "Our DFT code, r²SCAN single point with band energies (24 atoms, 64 k-points, bands at 4 k-points): 18 s on 16 vCPUs (AMD EPYC).", "Our DFT code, r²SCAN DFPT Γ-point phonons, permittivity and Born charges with their ground state (24 atoms, 50 k-points, 72-point k-mesh for the field's response in a reduced basis): 28 min on 16 vCPUs (AMD EPYC).", "pydefect, finite-size charge corrections, 70 runs: 2 to 4 s each on 4 vCPUs, summing to 2.8 min.", "Its runs, timed or not, include those on the perfect crystal, and any on an element, but not those behind its hull of competing phases."]}}